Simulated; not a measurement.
{"formula": "TlV2Cl6", "space_group": "C2/m", "property": "relaxed structure and formation energy", "method": {"name": "r²SCAN+U+rVV10 (U = 1 eV on V)", "program": "our DFT code", "known_error": "On oxides and halides with a U in our tests, it missed measured formation enthalpies by 0.03 eV per atom and volumes by 2% on average. Its competing phases and elements may have used any of our builds. Put on one zero, their energies agreed within 0.13 meV per atom in nine of ten, but about one magnetic run in fifty ended in another state."}, "notes": ["A learned potential took the relaxation's first steps, and DFT finished it. No distortion of lower symmetry was looked for, except any that an order of spins or orbitals brings, so the crystal may be unstable against one.", "The values with spin–orbit coupling rest on a further run, with no atom moved and the spins started along c. All the others leave it out. In our tests on six compounds, our DFT code and VASP differed by 0.01 eV per atom on average in the coupling's effect on the formation energy.", "The hull is built from a list of measured and predicted phases of these elements, in the same method. Most of those were relaxed by a learned potential and then loosely by DFT, which in a few left the potential's cell as it was.", "The energies of the metals with a U, and of O₂, F₂ and Cl₂, each have a shift that is fitted to measured formation enthalpies.", "A label such as Cl1 counts that element's sites, in the structure's order.", "The formation energy is relative to hcp Tl, V's fitted energy and Cl₂'s fitted energy.", "r²SCAN+U+rVV10 can choose the wrong magnetic order, or give one to a crystal that really has none.", "With a U, an order of the d orbitals can distort a crystal far more than it really does."], "caution": "Some of these results are doubtful; see the notes after them.", "structure": {"cell": {"a": 6.335, "b": 10.958, "c": 6.906, "beta": 90.67}, "sites": [["Tl", "2a", 0, 0, 0], ["V", "4h", 0, 0.3329, 0.5], ["Cl", "4i", 0.3771, 0, 0.2961], ["Cl", "8j", 0.1862, 0.1847, 0.6997]], "relaxed_in": "r²SCAN+U+rVV10 (U = 1 eV on V)", "before_relaxation": {"source": "a calculated one from the Alexandria database", "space_group": "P-31m", "cell": {"a": 6.374, "c": 7.119}, "sites": [["Tl", "1a", 0, 0, 0], ["V", "2d", "1/3", "2/3", 0.5], ["Cl", "6k", 0.3738, 0, 0.3066]]}}, "values": {"formation_energy_eV_per_atom": -1.456, "energy_above_hull_meV_per_atom": 28, "band_gap_eV": 0.0, "states_at_fermi_level_per_eV_per_atom": 0.37, "unenhanced_sommerfeld_coefficient_mJ_per_K2_per_mol_of_atoms": 0.87, "density_g_per_cm3": 3.6, "volume_Å3_per_atom": 26.63, "magnetic_order": "ferromagnetic", "kind_of_order_is_decided_in_this_method": false, "net_moment_μB_per_formula_unit": 5.0, "formation_energy_with_spin_orbit_eV_per_atom": -1.435, "band_gap_with_spin_orbit_eV": 0.0, "states_at_fermi_level_with_spin_orbit_per_eV_per_atom": 0.37, "dimensions_of_bonding": 3, "is_polar": false, "nearest_neighbours_Å": {"V–Cl": 2.43, "Tl–Cl": 3.13}, "neighbours": {"Tl": "6 Cl (2 at 3.13 and 4 at 3.14 Å) [TlCl₆ octahedron, angles 80 to 100°]", "V": "6 Cl (4 at 2.43 and 2 at 2.44 Å) [VCl₆ octahedron, angles 82 to 97°]", "Cl1": "2 V at 2.43 Å (98° apart) and 1 Tl at 3.13 Å", "Cl2": "2 V at 2.43 and 2.44 Å (97° apart) and 1 Tl at 3.14 Å"}, "shortest_distances_of_other_pairs_Å": {"V–V": 3.65}, "lowest_mixture_of_other_formulas": [{"formula": "Tl3V2Cl9", "space_group": "P6_3/mmc", "share_of_atoms": 0.518, "formation_energy_eV_per_atom": -1.391, "structure_is_by_analogy": true}, {"formula": "VCl2", "space_group": "P-3m1", "share_of_atoms": 0.333, "formation_energy_eV_per_atom": -1.623, "structure_is_from": "the Materials Project"}, {"formula": "VCl3", "space_group": "P-1", "share_of_atoms": 0.148, "formation_energy_eV_per_atom": -1.498, "structure_is_from": "the Materials Project"}], "energy_above_that_mixture_meV_per_atom": 28}, "notes_on_the_results": {"notes": ["The states at the Fermi level are averaged over about 0.1 eV. Its bands overlap so little that this average may be what gives it most of them, so they and the Sommerfeld coefficient are only rough.", "The crystal's relaxation began in space group P-31m with 9 atoms in the primitive cell, and didn't keep that symmetry.", "Through its 6 Cl, Tl shares corners with 12 V. Through its 6 Cl, V shares edges with 3 V, and corners with 6 Tl.", "Another structure of this formula, one from Alexandria in space group P-31m, is level with the crystal, and has nearly the same volume.", "The magnetic order is undecided, since the lowest states are too close to rank with confidence.", "Occupations of the d shells' natural orbitals, out of 1 for each spin, with U = 1 eV on V: V, majority 0.99 × 2, 0.60, 0.22 × 2 and minority 0.17 × 2, 0.05 × 2, 0.04.", "The electrons with a U may settle in several states, and this is the lowest that a search found in this cell. The orbitals with a U have less symmetry than the starting structure, and the atoms were free to follow.", "Any gap is under 0.05 eV, as the valence and conduction bands touch or nearly do.", "The crystal comes out as a metal with its U, which suits insulators: a U favours moments, and an order of charges or orbitals that would open a gap can be missed."]}, "run_times": {"relaxation_and_ground_state": ["The learned potential PET-OMat, first guess at the structure, which DFT may not use (9 atoms): 10 s on 4 vCPUs (AMD EPYC).", "Our DFT code, r²SCAN+U+rVV10 single point, 4 runs (9 atoms, spin-polarised): from 48 s to 4.0 min (both of those: 4×4×4 k-mesh) on 4 vCPUs (Intel Xeon), summing to 6.7 min.", "Our DFT code, r²SCAN+U+rVV10 search for the lowest filling of the orbitals, 3 runs (9 atoms, 12 k-points, spin-polarised, light settings): 21 s to 3.0 min each on 4 vCPUs (Intel Xeon), summing to 6.0 min.", "Our DFT code, r²SCAN+U+rVV10 single point, 7 runs (9 atoms): from 9 s (3×3×3 k-mesh, spin-polarised, light settings) to 80 s (4×4×4 k-mesh, spin-polarised) on 4 vCPUs (Intel Xeon), summing to 3.5 min.", "Our DFT code, r²SCAN+U+rVV10 single point, 16 runs (spin-polarised, light settings): from 6 s (9 atoms, 108 k-points) to 26 s (36 atoms, 32 k-points) on 16 vCPUs, summing to 2.7 min.", "Our DFT code, r²SCAN+U+rVV10 relaxation, 7 runs (spin-polarised): from 11 s (9 atoms, 180 k-points, 2 steps) to 3.5 min (36 atoms, 48 k-points, 9 steps) on 16 vCPUs (AMD EPYC), summing to 6.6 min.", "Our DFT code, r²SCAN+U+rVV10 single point with band energies, 3 runs (9 atoms, 384 k-points, spin-polarised): from 12 s (bands at 30 k-points) to 22 s (bands at 275 k-points) on 16 vCPUs (AMD EPYC), summing to 51 s.", "Our DFT code, r²SCAN+U+rVV10 single point with density of states (9 atoms, 81 k-points, 648-point k-mesh for the density of states, spin-polarised): 15 s on 16 vCPUs (AMD EPYC).", "Our DFT code, r²SCAN+U+rVV10+SOC single point with density of states (9 atoms, 81 k-points, 648-point k-mesh for the density of states): 1.8 min on 16 vCPUs (AMD EPYC).", "Together these used 4.3 vCPU-hours."]}}